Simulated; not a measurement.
{"formula": "CsLaPo2", "space_group": "R-3m", "property": "refractive index and optical absorption", "method": {"name": "r²SCAN with spin–orbit coupling, by independent particles, with the shift that would give HSE06's gap without the coupling, and without excitons, local fields or phonons", "program": "dft", "known_error": "In our tests it missed 15 measured gaps of compounds of Tl, Pb or Bi by 0.4 eV on average, mostly too low, and eight refractive indices were 4% too high."}, "notes": ["Each transition is smeared by 0.1 eV, which limits how well an onset is placed.", "r²SCAN misplaces the f levels of La, so the transitions from or to them are unreliable.", "The remaining notes are on the crystal's structure and ground state.", "Nearly all the compounds of Po from which the hull is built are copies of like elements' compounds, so a missing competing phase is likelier than usual.", "Without spin–orbit coupling, the gap in r²SCAN+rVV10 of a compound of Pb, Bi or Po can be far wider than the real one, as it is in PbTe and Bi₂Te₃.", "With spin–orbit coupling a gap in r²SCAN+rVV10 is usually too narrow, so it needn't be nearer the real one than the gap without."], "structure": {"cell": {"a": 4.815, "c": 27.084}, "sites": [["Cs", "3a", 0, 0, 0], ["La", "3b", 0, 0, 0.5], ["Po", "6c", 0, 0, 0.2338]], "relaxed_in": "r²SCAN+rVV10", "starting_structure": "a guess, made by putting other elements into another crystal's structure, with its cell estimated from like compounds, by learned potentials and a fit to DFT's volumes"}, "values": {"refractive_index_at_long_wavelengths": 2.61, "electronic_permittivity": 6.82, "refractive_index_at_589_nm": 3.36, "refractive_index_at_589_nm_by_polarisation": {"across c": 3.55, "along c": 2.96}, "birefringence_at_long_wavelengths": 0.175, "birefringence_at_589_nm": 0.591, "abbe_number": null, "onset_of_direct_absorption_at_1_per_μm_eV": 1.89, "onset_above_band_gap_eV": 0.66, "onset_of_direct_absorption_at_10_per_μm_eV": 2.13, "direct_absorption_at_589_nm_per_μm": 9.2, "efficiency_of_an_ideal_solar_cell_0.5_μm_thick_by_direct_absorption_percent": 14.3}, "ground_state": {"method": "r²SCAN+rVV10", "program": "dft", "energy_above_hull_meV_per_atom": 0, "magnetic_order": "none"}, "notes_on_the_results": {"notes": ["Every transition is moved up by 0.30 eV, which without the coupling would make the least direct gap 2.50 eV, as in HSE06. The coupling narrows r²SCAN's least direct gap by 0.61 eV, to 1.60 eV, which the shift makes 1.89 eV. It narrows r²SCAN's band gap by 0.68 eV, and the same change turns the 1.91 eV in HSE06 into 1.23 eV.", "Up to 9 eV, the mean ε₂, smoothed by 0.1 eV, has peaks of 6.3 at 2.8 eV and 9.1 at 5.0 eV.", "Light of 589 nm lies above the direct gap, so the index there is the real part of a complex one, which we haven't tested and which can change fast with the wavelength. The mean index doesn't rise from 656 nm to 486, where it is 3.25 and 3.01, so it has no Abbe number.", "Sunlight (AM1.5G) offers 38.4 mA/cm² above the band gap of 1.23 eV, of which a film 500 nm thick on a mirror, with no reflection at its front, absorbs 17.0 by direct transitions. With only the radiative loss of a perfect absorber with that gap, a film's efficiency would be 14.3%. With so indirect a gap a real film also absorbs with a phonon's help, as silicon does, and could be far more efficient.", "Without the coupling, by the same functional and shift, absorption would reach 1 per μm at 2.50 eV, which is 0.59 eV above its band gap of 1.91 eV; the index at 589 nm would be 2.92; a film's efficiency would be 9.0%.", "HSE06's own gap with the coupling is 1.12 eV, where this spectrum takes 1.23."]}, "run_times": {"this_property": ["r²SCAN single point, 2 runs (4 atoms): 5 s (50 k-points) and 13 s (256 k-points) on 4 vCPUs (Intel Xeon).", "r²SCAN single point with band energies, 3 runs (4 atoms, 50 k-points): from 7 s (bands at 12 k-points) to 14 s (bands at 56 k-points) on 4 vCPUs (Intel Xeon), summing to 30 s.", "HSE06 single point with band energies (4 atoms, 50 k-points, bands at 2 k-points): 18 s on 16 vCPUs (Intel Xeon).", "r²SCAN+SOC single point with band energies (4 atoms, 50 k-points, with a search for the band edges over many further k-points): 42 s on 16 vCPUs (Intel Xeon).", "r²SCAN+SOC single point with independent-particle optics (4 atoms, 81 k-points, 10,125-point k-mesh for the optics, 86 empty bands): 20 min on 32 vCPUs (Intel Xeon).", "r²SCAN single point with independent-particle optics (4 atoms, 81 k-points, 10,125-point k-mesh for the optics, 43 empty bands): 4.2 min on 16 vCPUs (Intel Xeon).", "r²SCAN single point with independent-particle optics (4 atoms, 100 k-points, 43 empty bands, k·p interpolation between the k-points): 9.7 min on 4 vCPUs (Intel Xeon).", "Together these used 13 vCPU-hours."]}}